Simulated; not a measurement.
{"formula": "La5Ir2Zn5", "space_group": "C2/m", "property": "orbital make-up of the electronic states", "method": {"name": "r²SCAN, with Löwdin's projections of the states", "program": "our DFT code", "known_error": "In our tests on 61 crystals, our DFT code and VASP agreed within 0.05 eV on a centre and 1 point on a share nine times in ten, but another choice of orbitals often changes a share by 10 to 60% of itself, and typically moves a centre by 0.1 eV, or by 0.3 for an early metal's d and 0.7 for a metal's p."}, "notes": ["Our DFT code projects the states on free atoms' orbitals, made orthogonal by Löwdin's method, and our own script averages over energy, so counts and shares are approximate.", "A shell's centre is the mean energy of the middle 80% of its filled states, over all its element's atoms, and its marks are the means around their 10% and 90% points. Its count includes its share of the bonds, so a formally empty shell has one too.", "In our tests against measurement (in arXiv:1505.05245 and arXiv:2007.11150), r²SCAN put the d states of Zn and Cd 1.6 to 3.2 eV too high.", "Energies are from the Fermi level, and states are counted down to −12 eV, or −17 for La 5d and Zn 3d. A shell may have gaps between its marks, so its centre is a mean and needn't be a level. Weight in a distant band can pull a mark far out, and the centre too.", "Densities of states are of both spins, and are converged to about 5%, except beside narrow peaks and in dips. Those at the Fermi level are averaged over about 0.1 eV, so beside a steep edge they take in its tail.", "The rest of the states lies in shells that aren't named, such as most elements' outer s, or in no orbital, as between the atoms. Most metals' empty p shells aren't projected on, so their neighbours' counts and shares take in part of that weight.", "The d shell of La is wide enough to take in part of the neighbours' states, so its weight in the filled states and at the Fermi level can be too high.", "The f shell of La is empty in the free atom, so its count is mixed in from other states, and its weight in the filled states and at the Fermi level depends much on the projection.", "These states are calculated without spin–orbit coupling, which would split Ir 5d."], "structure": {"cell": {"a": 15.985, "b": 4.397, "c": 11.428, "beta": 131.94}, "sites": [["La", "2a", 0, 0, 0], ["La", "4i", 0.2957, 0, 0.4132], ["La", "4i", 0.3839, 0, 0.19], ["Ir", "4i", 0.3917, 0, 0.7341], ["Zn", "2c", 0, 0, 0.5], ["Zn", "4i", 0.0593, 0, 0.3269], ["Zn", "4i", 0.2895, 0, 0.8424]], "relaxed_in": "r²SCAN", "starting_structure": "a calculated one from the Alexandria database"}, "values": {"filled_shells": {"La 5d": {"electrons_per_atom": 2.5, "centre_eV": -1.99, "lower_mark_eV": -5.0, "upper_mark_eV": -0.2}, "La 4f": {"electrons_per_atom": 0.2, "centre_eV": -1.6, "lower_mark_eV": -4.1, "upper_mark_eV": -0.2}, "Ir 5d": {"electrons_per_atom": 8.2, "centre_eV": -2.53, "lower_mark_eV": -3.8, "upper_mark_eV": -1.6}, "Zn 3d": {"electrons_per_atom": 9.9, "centre_eV": -7.36, "lower_mark_eV": -7.6, "upper_mark_eV": -7.0}}, "states_at_the_fermi_level_per_eV_per_atom": 0.88, "mean_states_per_eV_per_atom_in_ranges_from_the_fermi_level": {"−1.5 to 0 eV": 0.6, "−0.3 to 0 eV": 0.75, "0 to 0.3 eV": 0.91, "0 to 1.5 eV": 0.91}, "shares_at_the_fermi_level_percent": {"La 5d": 61, "Ir 5d": 6, "La 4f": 6, "Zn 3d": 1, "the rest": 26}, "states_at_the_fermi_level_per_eV_per_atom_of_its_element": {"La 5d": 1.29, "La 4f": 0.13, "Ir 5d": 0.33, "Zn 3d": 0.012}}, "ground_state": {"method": "r²SCAN", "program": "our DFT code", "energy_above_hull_meV_per_atom": 61, "magnetic_order": "none"}, "notes_on_the_results": {"notes": ["Within 1.5 eV of the Fermi level the density of states, per eV and atom and averaged over about 0.1 eV, is highest (1.20) at +0.90 eV. Within 1.5 eV of the Fermi level it is lowest (0.34) at −1.20 eV."]}, "run_times": {"this_property": ["Our DFT code, r²SCAN single point with density of states (12 atoms, 9×9×9 k-mesh, 16×16×16 k-mesh for the density of states): 8.8 min on 16 vCPUs (AMD EPYC)."]}}